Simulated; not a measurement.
{"material": "amorphous Ge₃₈S₄₇Te₁₅", "family": "infrared chalcogenide glasses", "design": {"base": "S", "second": "Te", "second_percent": 15, "third": "Ge", "third_percent": 38, "fourth": null, "fourth_percent": 0}, "nominal_atomic_percent": {"Ge": 38.0, "S": 47.0, "Te": 15.0}, "method": "One cell of this glass, which learned potentials quenched from the melt and DFT then relaxed. One cell's values scatter about the glass's. The melts were cooled under a load, which was chosen to bring six trial glasses near their measured densities. So fast a quench leaves more disorder than a real glass has, and the composition may really crystallise or unmix. VASP then calculated the cells in r²SCAN+rVV10 at one k-point, without spin. A cell counts as relaxed if no force is over 0.15 eV/Å. A learned potential proposes how the ions follow a strain or a field, and directions in which it slides are pinned. That can leave one cell's modulus a fifth too high. The moduli are Voigt's averages, an upper bound. Neighbours are counted within 0.4 Å of the sum of their covalent radii but not across four-membered rings, and their means are over the atoms. The mean bond length averages each kind of bond's median. The formation energy is from the elements' crystals and molecules, whose runs had their own cutoff and k-meshes, with no correction. The electrons' responses are plain r²SCAN's. The spectrum is of independent electrons on a finer mesh, with the empty bands raised by HSE06's shift. Tauc's line is fitted where α is 100,000 to 400,000 per cm. The index is at 1550 nm, from that spectrum alone. The index leaves out the defects' absorption, below the Tauc gap or under 0.25 eV in r²SCAN. A nearly gapless cell's index can be a fifth from the others'.", "check_against_measurements": {"summary": "Against measurements on chalcogenide films and glasses, this method's mean error, and its root-mean-square error in a change, were: density 3% low and 4% (32 cases, and 1 with no value); Young's modulus 14% low and 20% (32 cases); index 7% high and 11% (18 cases); dielectric constant κ 4% high and 24% (8 cases, and 2 with no value); Tauc gap 22% low and 29% (27 cases). Over amorphous materials of all sorts, they were 1% high and 2% for 50 bond lengths, and 1% high and 13% for 53 coordination numbers. Between like materials the Tauc gap did no better than predicting no change. There were too few cases to judge dielectric constant κ. No formation energy or thermal conductivity was compared.", "properties": {"density": {"bar": "met", "least_change_taken_as_resolved": "10%"}, "Young's modulus": {"bar": "missed, with an error in a change of 20%, against a bar of 13% and 44% for predicting no change", "least_change_taken_as_resolved": "22%"}, "refractive index": {"bar": "missed, with an error in a change of 11%, against a bar of 3.5% and 22% for predicting no change", "least_change_taken_as_resolved": "13%"}, "mean bond length": {"bar": "missed, with an error in a change of 2.7% among films, against a bar of 2% and 22% for predicting no change", "least_change_taken_as_resolved": "4%"}, "mean coordination number": {"bar": "missed, with an error in a change of 13% (15% among films), against a bar of 10% and 69% for predicting no change", "least_change_taken_as_resolved": "17%"}}, "failed": {"Tauc gap, between like materials": "an error in a change of 29%, against a bar of 9% and 24% for predicting no change"}}, "atoms_in_the_cell": {"Ge": 38, "S": 47, "Te": 15}, "density_g_per_cm3": 3.74, "youngs_modulus_gpa": 25.799, "mean_coordination": 2.78, "mean_bond_length_angstrom": 2.366, "formation_energy_ev_per_atom": -0.169, "static_dielectric_constant": 13.262, "refractive_index": 2.856, "tauc_gap_ev": 1.168, "bulk_modulus_gpa": 18.419, "shear_modulus_gpa": 10.185, "electronic_dielectric_constant": 8.005, "hse06_gap_between_levels_at_gamma_ev": 0.857, "failures": [], "structure_from_the_learned_potential": {"cubic_cell_side_angstrom": 13.96, "positions_angstrom": {"Ge": [[9.275, 2.325, 13.023], [3.037, 5.116, 1.042], [13.349, 9.394, 2.647], [2.395, 9.801, 1.323], [2.032, 1.655, 5.538], [3.889, 12.898, 7.285], [3.793, 2.543, 3.889], [13.788, 2.361, 4.499], [13.515, 7.156, 5.113], [8.585, 5.318, 11.461], [4.503, 1.34, 7.684], [6.003, 0.047, 3.963], [1.136, 2.165, 9.232], [2.43, 10.184, 9.435], [5.456, 8.55, 0.501], [1.784, 1.794, 1.203], [10.244, 3.057, 4.806], [0.163, 7.902, 8.292], [7.622, 7.469, 5.339], [12.976, 11.369, 10.534], [4.254, 7.14, 4.344], [11.324, 6.948, 9.94], [9.974, 9.629, 3.879], [1.676, 3.597, 12.325], [11.01, 10.317, 11.823], [12.172, 0.087, 9.078], [3.469, 7.133, 7.905], [6.504, 0.376, 13.509], [8.03, 11.156, 12.881], [1.161, 11.837, 2.11], [8.492, 1.579, 2.285], [11.97, 10.608, 1.129], [9.919, 12.428, 6.261], [9.0, 8.951, 11.007], [6.98, 6.38, 8.38], [9.119, 5.189, 7.41], [10.472, 2.913, 9.906], [4.046, 1.542, 10.992]], "S": [[12.362, 7.844, 6.967], [0.354, 3.025, 2.368], [8.393, 3.724, 9.908], [6.51, 1.833, 1.26], [1.111, 9.841, 7.689], [11.794, 8.047, 3.571], [3.627, 2.991, 0.754], [8.321, 13.907, 3.792], [6.131, 5.981, 4.566], [12.927, 13.59, 11.093], [10.052, 12.095, 12.832], [4.426, 0.157, 12.686], [2.234, 0.478, 10.148], [13.345, 7.816, 10.393], [3.698, 3.688, 11.356], [4.115, 11.643, 9.122], [10.137, 1.276, 0.832], [6.966, 8.367, 7.294], [11.217, 2.691, 11.98], [1.321, 5.43, 13.563], [13.351, 1.663, 7.961], [7.463, 10.684, 10.772], [0.33, 3.791, 10.52], [7.053, 6.789, 10.696], [0.354, 10.881, 4.009], [1.181, 10.804, 11.186], [7.913, 0.929, 11.901], [6.793, 12.293, 0.392], [3.554, 8.263, 9.841], [9.863, 8.287, 8.953], [9.066, 3.041, 6.711], [8.739, 3.589, 3.225], [0.867, 1.664, 13.146], [10.548, 6.306, 11.923], [9.54, 6.375, 5.536], [7.999, 8.615, 3.458], [11.73, 9.057, 13.534], [3.612, 8.414, 6.055], [8.207, 4.3, 13.412], [1.44, 6.134, 7.757], [9.702, 10.13, 5.98], [4.908, 5.447, 8.109], [10.202, 11.247, 2.375], [2.609, 2.825, 7.56], [10.112, 0.899, 9.03], [5.703, 1.652, 9.508], [0.94, 8.114, 1.642]], "Te": [[5.834, 2.33, 5.701], [11.691, 4.817, 8.436], [2.477, 5.283, 3.683], [12.101, 11.765, 7.945], [2.912, 13.722, 2.396], [11.632, 0.859, 4.468], [3.689, 9.813, 13.034], [13.299, 12.712, 0.495], [5.909, 11.926, 5.826], [1.548, 13.12, 6.283], [12.403, 4.631, 4.682], [7.703, 12.771, 7.773], [8.027, 8.785, 0.096], [5.395, 5.976, 0.426], [4.582, 9.459, 2.897]]}}, "structure_relaxed_by_dft": {"cubic_cell_side_angstrom": 14.001, "positions_angstrom": {"Ge": [[9.327, 2.361, 13.034], [3.042, 5.033, 1.356], [13.232, 9.445, 2.643], [2.34, 9.903, 1.342], [2.047, 1.662, 5.419], [3.909, 12.98, 7.308], [3.956, 2.528, 3.902], [13.833, 2.393, 4.351], [0.08, 7.042, 5.492], [8.575, 5.323, 11.446], [4.51, 1.371, 7.666], [6.024, 0.067, 4.053], [1.237, 2.264, 9.249], [2.445, 10.292, 9.49], [5.422, 8.751, 0.716], [1.794, 1.703, 1.196], [10.383, 3.009, 4.899], [13.999, 8.21, 8.351], [7.699, 7.37, 5.409], [13.024, 11.495, 10.739], [4.46, 7.031, 4.107], [11.319, 6.977, 9.899], [9.914, 9.626, 3.817], [1.893, 3.61, 12.443], [10.889, 10.219, 11.633], [12.28, 0.151, 9.126], [3.355, 7.245, 7.766], [6.6, 0.343, 13.514], [7.929, 11.079, 12.834], [1.014, 11.905, 1.926], [8.567, 1.514, 2.287], [11.867, 10.582, 1.022], [10.013, 12.527, 6.259], [8.725, 8.737, 10.963], [6.763, 6.129, 8.215], [9.317, 5.316, 7.565], [10.563, 2.998, 9.924], [4.172, 1.562, 11.04]], "S": [[12.478, 8.123, 6.774], [0.096, 2.75, 2.134], [8.441, 3.688, 9.93], [6.599, 1.815, 1.235], [1.121, 10.042, 7.732], [11.684, 8.159, 3.624], [3.68, 2.919, 0.965], [8.328, 13.849, 3.754], [6.225, 5.767, 4.968], [13.075, 13.783, 11.127], [9.941, 12.026, 12.711], [4.546, 0.074, 12.646], [2.349, 0.562, 10.137], [13.273, 8.045, 10.438], [3.985, 3.677, 11.648], [4.156, 11.73, 9.143], [10.184, 1.242, 0.784], [6.897, 8.279, 7.302], [11.286, 2.734, 12.023], [1.441, 5.363, 13.767], [13.475, 1.728, 8.003], [7.199, 10.549, 10.789], [0.642, 3.949, 10.583], [7.053, 6.79, 10.716], [0.168, 11.08, 3.878], [1.259, 10.878, 11.275], [7.967, 0.964, 11.891], [6.824, 12.304, 0.367], [3.41, 8.295, 9.773], [9.817, 8.225, 8.879], [9.252, 3.092, 6.762], [8.848, 3.486, 3.292], [1.077, 1.626, 13.099], [10.565, 6.271, 11.895], [9.703, 6.418, 5.557], [7.949, 8.531, 3.496], [11.636, 9.041, 13.477], [3.504, 8.326, 5.881], [8.193, 4.295, 13.413], [1.171, 6.362, 7.688], [9.478, 10.314, 5.873], [4.514, 5.481, 8.32], [10.115, 11.24, 2.291], [2.63, 2.833, 7.451], [10.216, 0.948, 9.076], [5.738, 1.768, 9.464], [0.916, 8.175, 1.844]], "Te": [[6.01, 2.334, 5.811], [11.983, 4.816, 8.554], [2.587, 4.94, 4.054], [12.166, 11.853, 8.04], [2.892, 13.632, 2.289], [11.796, 0.784, 4.628], [3.576, 9.585, 13.081], [13.127, 12.734, 0.355], [6.036, 12.027, 5.951], [1.593, 13.17, 6.223], [12.494, 4.646, 4.576], [7.844, 12.951, 7.819], [7.975, 8.785, 0.105], [5.389, 6.11, 0.931], [4.479, 10.054, 2.863]]}}, "run_times": ["melt and quench on a learned NEP in LAMMPS, and an anneal on PET-MAD-S 1.6, 6 runs (100 atoms): 1,312 to 3,011 s each on 4 vCPUs (AMD EPYC).", "r²SCAN+rVV10 relaxation in VASP, 6 runs (100 atoms): 538 to 2,354 s each on 16 vCPUs (AMD EPYC, Intel Xeon).", "r²SCAN response to a field in VASP, 4 runs (100 atoms): 1,046 to 4,602 s each on 16 vCPUs (AMD EPYC, Intel Xeon).", "r²SCAN+rVV10 force constants in VASP, 4 runs (100 atoms): 538 to 747 s each on 16 vCPUs (AMD EPYC, Intel Xeon).", "r²SCAN+rVV10 elastic constants in VASP, 5 runs (100 atoms): 766 to 1,937 s each on 16 vCPUs (AMD EPYC).", "HSE06 levels in VASP, 4 runs (100 atoms): 136 to 214 s each on 16 vCPUs (AMD EPYC, Intel Xeon).", "r²SCAN optical spectrum in VASP, 4 runs (100 atoms): 323 to 798 s each on 16 vCPUs (AMD EPYC, Intel Xeon).", "r²SCAN+rVV10 elastic constants in VASP, with no result: 985 s on 16 vCPUs (AMD EPYC)."]}